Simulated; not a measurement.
{"step": "Al(CH3)2Cl* → Al(CH3)2* + Cl*", "covered_by": "(MeCp)*, 5 in the cell, or 2.5 a nm²", "abbreviations": {"MeCp": "methylcyclopentadienyl, C6H7"}, "face": "Al₃Sc(111)", "about": "Part of a network of reactions for the thermal atomic layer deposition of Al3Sc on itself. The slab was cut from the crystal at rev-vdW-DF2's lattice (a = 4.094 Å), and is 7.3 Å thick, with its lowest 50% of atoms held and Al and Sc outermost. In rev-vdW-DF2 it had the lowest surface energy of 9 endings of 5 low-index faces that aren't polar, each in its smallest cell, at chemical potentials midway between those of the film's equilibria with its two neighbouring solids. In rev-vdW-DF2's tests of this slab with Cl, CO and an adatom, a finer k-mesh than the energies' moved an energy of adsorption by up to 0.03 eV (2.3%), a wider cell (where the site was the same) by 0.04 eV (2.8%), and more held layers by 0.11 eV (7.6%), where the percentages are of those energies' mean size.", "method": "Plane-wave PAW DFT in our DFT code. rev-vdW-DF2 made the structures and vibrations, from starts that learned potentials proposed, and r²SCAN+rVV10, optB88-vdW and RPBE are single points on those structures. optB88-vdW is close kin to rev-vdW-DF2, so their agreement shows little. RPBE has no dispersion, so it binds large fragments too weakly, to the slab and to each other. A star marks what is adsorbed. Energies are electronic, with no zero-point energy unless they say so. PET-MAD ran with D3 dispersion. The slab is Al84Sc28, with its lowest 56 atoms held, in a cell of 2.03 nm² by 27.5 Å, with a dipole correction. Its k-mesh is 2×2 shifted for structures and 2×2 shifted for energies, which are extrapolated from a Gaussian smearing of 0.2 eV. Each energy had a search for lower electronic states. rev-vdW-DF2's also tested for a magnet, and the other methods have spin only where it found one. In a bond or a structure the slab's atoms are marked (s) and the layer's (l), and z is from the slab's highest atom under the layer alone. Atoms count as bonded within 1.22 times the sum of their covalent radii plus 0.1 Å, and hollows of different stacking aren't told apart. Wavenumbers are with the slab held still, so by the reduced mass the stretch of a bond to one of its atoms is too low, by up to about half where that atom is much the lighter. The layer is held still too, so the stretch of a heavy atom's bond to one of its light atoms can be several times too low. The layer's copies are spectators, and whatever the equation names is added to them. Every structure has that same count, which stay whole on the slab but are arranged anew, and its energy is taken against the layer alone, as its own search arranged it, which needn't be the lowest way. What is added can squeeze the spectators into the rest of a small cell, which can cost more than on a wide face at this coverage. Only a metal atom that is added, bare or in a complex, may bond to spectators, and not if one of its ligands is their like. Any other bond to one counts as another species, and so as another step. Whether such a layer would form, or last at a process's temperature, isn't tested here. Each reactant and product is at its lowest found, in a cell of its own with the whole layer. But Al(CH3)2Cl* was sought by landing the free molecule, so a lower form may lie behind a barrier. A path may pass through such a form, and the values still count from the given one.", "the_layer_alone_in_rev-vdW-DF2": {"copies_by_their_bonds": {"C to 1 Sc (×5)": 5}, "it_rebuilds_the_face": "It moves atoms of the slab by up to about 1.3 Å."}, "search": "The learned potential PET-MAD began 18 scans and 40 guesses with the bonds half made, tried tops in 64 further arrangements of the spectators, and refined the lowest. DFT tried 2 of its lowest paths, and a lower one may exist. Moves between sites, of the spectators too, are taken to be faster than the step.", "known_errors": ["Against 15 barriers of small molecules on Ru, Rh, Ir and NiAl, derived from measurements (three are those of functionals that match molecular beams, one of them RPBE), the mean absolute error was 0.41 eV (46% of the mean size) in rev-vdW-DF2, 0.50 (55%) in r²SCAN+rVV10, 0.35 (39%) in optB88-vdW and 0.16 (18%) in RPBE. On average rev-vdW-DF2 put the 7 from the gas 0.56 eV (77%) too low, the 5 splittings on the surface 0.29 eV (31%) too low and the 3 recombinations 0.28 eV (22%) too high. In rev-vdW-DF2, 29 differences between them of over 0.2 eV (0.87 on average) were 58% off, and 86% had the right sign. So rev-vdW-DF2 missed our pass mark (0.2 eV and 25%, with differences under 50% off and 85% right in sign). RPBE met it. Trends between faces are barely tested. No measured case had a halogen, a precursor or a large ligand, or was on Mo or a silicide.", "In all 26 whole reactions that were checked against tabulated enthalpies (of metal halides, carbonyls and RuO₄), all four methods put the way from the gaseous precursor to the film too far uphill, by a mean 1.6 to 1.9 eV a molecule (47% to 57% of the mean size). Their spread doesn't show this error, and how it's shared among the steps is unknown.", "That check is of clean faces. Among spectators only two values were checked, water's binding among O on Ru and CO's barrier to burning among O on Rh (with 0.44 of a layer, against the measured 0.5), and the mean absolute error was 0.18 eV (20% of the mean size) in rev-vdW-DF2, 0.33 (37%) in r²SCAN+rVV10, 0.18 (21%) in optB88-vdW and 0.27 (30%) in RPBE. These are too few for a pass.", "A lower arrangement may exist. A fragment that is no step's reactant has seldom had such a start.", "Of 161 random states and tops on covered faces, a search twice as long from another seed found one lower by over 0.1 eV for 29 (18%), by 1.12 eV at most, and only a higher one for 25. It found one for 1 of the 2 that had none.", "In 14 random cases with no spin in the narrower cells, VASP's r²SCAN+rVV10 gave the saddles' heights over their two ends within 0.008 eV of this program's on average (1.0% of their mean size), and 0.04 eV at worst."], "outcome": "The top is a saddle that was converged on DFT's forces, with a negative curvature along its mode. DFT relaxations from its two sides gave the structures before and after it. Those could stop at 0.05 eV/Å, so either may be a shelf and no true minimum.", "top_above_the_reactants_eV": {"covered": {"rev-vdW-DF2": 0.32, "r²SCAN+rVV10": 0.31, "optB88-vdW": 0.36, "RPBE": 0.33, "range": "0.05 eV, 15% of their mean size (0.05 eV without RPBE)"}}, "top_above_the_free_molecule_eV": {"covered": {"rev-vdW-DF2": -0.6, "r²SCAN+rVV10": -0.73, "optB88-vdW": -0.65, "RPBE": 1.0, "range": "1.73 eV, 232% of their mean size (0.13 eV without RPBE)", "signs": "differ, but only by RPBE's"}}, "entrance": "PET-MAD pressed the molecule through the layer onto the slab and lifted it off in several ways, and DFT relaxed only the highest point of the lowest one or two, with the height of its centre held and springs that keep its bonds from stretching far, which can raise it. A point whose layer then moved by over 0.8 Å is passed over, so the easiest way in may be lower. It lay 6.0 Å from the slab, and at -0.11 eV against the free molecule in rev-vdW-DF2. So no clear barrier over the gas was seen, but the potential may hide one further in. The layer moved by up to 0.5 Å in that relaxation, so a point further in may lie higher.", "rates": {"about": "By transition-state theory, at kT/h over the highest in free energy of the top and the two sides, with no tunnelling, diffusion or count of equivalent paths. Where two fragments meet, a constant is per site, and is to be multiplied by both coverages. The adsorbate's atoms vibrate harmonically on a rigid slab, with imaginary modes and those under 50 cm⁻¹ raised to that, which understates the entropy of what is loosely bound. They leave out the layer's own vibrations and the entropy of its arrangements. The products apart have no energy here, so no rise to them is counted.", "°C": [200, 300, 400], "forward": {"rev-vdW-DF2_zero_point_change_to_the_top_eV": -0.02, "rev-vdW-DF2_prefactor_over_the_top_at_300_°C_per_s": "1.3e+12", "log10_rate_constant_per_s": {"rev-vdW-DF2": [8.9, 9.5, 9.9], "r²SCAN+rVV10": [9.0, 9.5, 9.9], "optB88-vdW": [8.5, 9.1, 9.6], "RPBE": [8.8, 9.4, 9.8], "range": [0.5, 0.4, 0.3], "range_without_RPBE": [0.5, 0.4, 0.3]}}, "from_the_gas": {"about": "Of an ideal gas that is trapped at every collision, and then either leaves or takes this step, on 15 sites a nm². It assumes a free way to where the path begins, which may be a ready hole in the layer, so the real chance may be orders of magnitude lower.", "collisions_per_site_and_s_at_10_Pa": [8400.0, 7600.0, 7000.0], "log10_chance_per_collision_if_the_way_in_is_free": {"rev-vdW-DF2": [-0.8, -1.6, -2.3], "r²SCAN+rVV10": [-0.1, -0.6, -1.3], "optB88-vdW": [-0.4, -1.3, -2.0], "RPBE": [-17.8, -15.8, -14.3], "range": [17.7, 15.2, 13.0], "range_without_RPBE": [0.7, 1.0, 1.0]}}}, "in_rev-vdW-DF2": {"apart": {"Al(CH3)2Cl*": "Al to 2 Al and 1 Sc; Cl to 1 Sc", "Al(CH3)2*": "Al to 2 Al and 1 Sc; C to 1 Sc"}, "along_the_path": {"before": {"eV_against_the_top_on_the_structures_mesh": -0.08, "parting_Al1–Cl10_Å": 2.32, "bonded": "Al to 2 Al and 1 Sc; C to 1 Sc; H to 1 Sc; Cl to 1 Al"}, "top": {"eV_against_the_top_on_the_structures_mesh": 0.0, "parting_Al1–Cl10_Å": 2.55, "bonded": "Al to 2 Al and 1 Sc; C to 1 Sc; H to 1 Sc; Cl to 1 Al"}, "after": {"eV_against_the_top_on_the_structures_mesh": -0.45, "parting_Al1–Cl10_Å": 4.35, "bonded": "Al to 2 Al and 1 Sc; C to 1 Sc; Cl to 1 Sc"}}, "at_the_top": {"bonds_to_the_slab_Å": {"Al1–Al(s)": [2.75, 2.92], "Al1–Sc(s)": [2.92], "C6–Sc(s)": [2.71], "H7–Sc(s)": [2.28], "Cl10–Al(s)": [2.52]}, "own_bonds_Å": {"Al1–C2": 1.99, "Al1–C6": 2.02, "Al1–Cl10": 2.55}, "bader_charge_e": -0.81, "bader_charges_e": {"Al1": 1.54, "C2": -0.68, "C6": -0.75, "Cl10": -0.86}, "work_function_eV": {"the_layer_alone": 3.78, "with_it": 3.81}, "wavenumbers_cm-1": "47i 99 120 121 140 150 171 188 203 230 237 285 531 584 596 645 660 725 1174 1221 1327 1404 1409 1416 2805 2920 2924 2968 2978 3054", "to_the_nearest_spectators_Å": ["H7–H(l) 2.20", "Cl10–H(l) 2.74", "Al1–H(l) 2.89"], "structure_Å": "Al1 0.00 0.00 1.12; C2 -0.78 -0.02 2.95; H3 -1.51 -0.81 3.17; H4 -1.23 0.95 3.20; H5 0.08 -0.17 3.62; C6 1.58 1.23 1.43; H7 2.20 1.80 0.71; H8 2.29 0.64 2.03; H9 1.14 1.99 2.11; Cl10 0.58 -2.48 1.11; Sc(s) 1.19 1.23 -1.25; Al(s) 0.64 -1.58 -1.25; Al(s) -1.56 0.25 -1.13; H(l) 4.25 2.34 1.28; H(l) 3.02 -1.22 1.12; H(l) -2.81 0.26 1.74"}}, "notes": ["On the clean face's lowest proposed path DFT found no saddle, as it only falls towards the products, so there is no top to compare.", "Some of the clean face's values are from a cell of another width.", "In RPBE the reactant lies above the free molecule at this structure, so barriers and rates from that state mean little there."], "doubts": ["Some of these results are doubtful; see the notes after them."], "notes_on_the_results": {"doubts": ["Al(CH3)2Cl*, with the layer, moves an atom of the slab by about 1.41 Å, so it doesn't simply lie on the face as that was cut.", "In rev-vdW-DF2 2 of 5 starts of Al(CH3)2Cl* on the clean face didn't stay as they were. The lowest of those became Al(CH3)2* + Cl*, 0.12 eV below the given state, which may be short-lived.", "Al(CH3)2*, with the layer, moves an atom of the slab by about 1.36 Å, so it doesn't simply lie on the face as that was cut.", "The top, with the layer, moves an atom of the slab by about 1.38 Å, so it doesn't simply lie on the face as that was cut."]}, "run_times": ["a search for a fragment's layers with the learned potential PET-MAD (229 atoms): 9,139 s on 16 vCPUs (AMD EPYC).", "anneals by molecular dynamics, and relaxations with a learned potential, and not DFT (177 atoms): 82 s on one shared H100.", "relaxations with a learned potential, and not DFT (177 atoms): 2 s on one shared H100.", "rev-vdW-DF2 relaxation of a slab in our DFT code, 5 runs (177 atoms): 425 to 755 s each on 16 vCPUs (AMD EPYC, Intel Xeon).", "rev-vdW-DF2 single point on a slab in our DFT code, with a search for lower electronic states, 3 runs (177 to 187 atoms): 67 to 293 s each on 16 vCPUs (AMD EPYC, Intel Xeon).", "a search for a fragment's poses with the learned potential PET-MAD (122 atoms): 1,122 s on 16 vCPUs (AMD EPYC).", "a search for a step's saddles with the learned potential PET-MAD, 2 runs (122 to 187 atoms): 858 to 4,402 s each on 16 vCPUs (AMD EPYC, Intel Xeon).", "a search for a fragment's poses among spectators with the learned potential PET-MAD (187 atoms): 5,010 s on 16 vCPUs (AMD EPYC).", "rev-vdW-DF2 search for a saddle and its ends in our DFT code, with the learned potential PET-MAD choosing the steps (187 atoms): 1,047 s on 16 vCPUs (AMD EPYC).", "r²SCAN+rVV10 single point on a slab in our DFT code, with a search for lower electronic states, 2 runs (177 to 187 atoms): 184 to 192 s each on 16 vCPUs (AMD EPYC).", "optB88-vdW single point on a slab in our DFT code, with a search for lower electronic states, 2 runs (177 to 187 atoms): 59 to 61 s each on 16 vCPUs (AMD EPYC).", "RPBE single point on a slab in our DFT code, with a search for lower electronic states, 2 runs (177 to 187 atoms): 62 to 90 s each on 16 vCPUs (AMD EPYC, Intel Xeon).", "rev-vdW-DF2 force constants of an adsorbate by finite differences in our DFT code, 2 runs (187 atoms): 795 to 957 s each on 16 vCPUs (AMD EPYC)."]}